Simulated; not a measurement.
{"formula": "K3IBr6", "space_group": "P2_1/c", "property": "orbital make-up of the electronic states", "method": {"name": "r²SCAN+rVV10, with Löwdin's projections of the states", "program": "our DFT code", "known_error": "In our tests on 61 crystals, our DFT code and VASP agreed within 0.05 eV on a centre and 1 point on a share nine times in ten, but another choice of orbitals often changes a share by 10 to 60% of itself, and typically moves a centre by 0.1 eV, or by 0.3 for an early metal's d and 0.7 for a metal's p."}, "notes": ["Our DFT code projects the states on free atoms' orbitals, made orthogonal by Löwdin's method, and our own script averages over energy, so counts and shares are approximate.", "A shell's centre is the mean energy of the middle 80% of its filled states, over all its element's atoms, and its marks are the means around their 10% and 90% points. Its count includes its share of the bonds, so a formally empty shell has one too.", "Energies are from the valence-band top, and states are counted down to −17 eV. A shell may have gaps between its marks, so its centre is a mean and needn't be a level. Weight in a distant band can pull a mark far out, and the centre too.", "The shares of the highest filled and the lowest empty state are means over any states that are degenerate with them. Those within 0.3 eV can differ, since a flatter band nearby can outweigh that state.", "The rest of the states lies in shells that aren't named, such as most elements' outer s, or in no orbital, as between the atoms. Most metals' empty p shells aren't projected on, so their neighbours' counts and shares take in part of that weight.", "These states are calculated without spin–orbit coupling, which would split Br 4p and I 5p.", "The remaining notes are on the crystal's structure and ground state.", "The gap of a halide in r²SCAN+rVV10 is typically 25 to 35% too narrow, by our tests.", "With spin–orbit coupling a gap in r²SCAN+rVV10 is usually too narrow, so it needn't be nearer the real one than the gap without."], "structure": {"cell": {"a": 5.067, "b": 8.655, "c": 16.903, "beta": 102.72}, "sites": [["K", "2a", 0, 0, 0], ["K", "4e", 0.1641, 0.1819, 0.7217], ["I", "2d", 0.5, 0, 0.5], ["Br", "4e", 0.0796, 0.1427, 0.3994], ["Br", "4e", 0.2788, 0.539, 0.6905], ["Br", "4e", 0.417, 0.7298, 0.4167]], "relaxed_in": "r²SCAN+rVV10", "starting_structure": "a calculated one from the Alexandria database"}, "values": {"filled_shells": {"K 3p": {"electrons_per_atom": 6.0, "centre_eV": -12.12, "lower_mark_eV": -12.5, "upper_mark_eV": -11.8}, "I 5p": {"electrons_per_atom": 4.2, "centre_eV": null, "lower_mark_eV": null, "upper_mark_eV": -0.5}, "Br 4p": {"electrons_per_atom": 5.5, "centre_eV": -1.36, "lower_mark_eV": -3.3, "upper_mark_eV": -0.3}}, "shares_within_0.3_eV_of_the_valence_band_top_percent": {"Br 4p": 90, "I 5p": 7, "the rest": 3}, "shares_within_0.3_eV_of_the_conduction_band_bottom_percent": {"Br 4p": 53, "I 5p": 42, "the rest": 5}, "shares_of_the_highest_filled_state_percent": {"Br 4p": 96, "the rest": 4}, "shares_of_the_lowest_empty_state_percent": {"Br 4p": 51, "I 5p": 41, "the rest": 8}}, "ground_state": {"method": "r²SCAN+rVV10", "program": "our DFT code", "energy_above_hull_meV_per_atom": 48, "magnetic_order": "none"}, "notes_on_the_results": {"notes": ["Part of I 5p lies far down, among the s bands, which pull its lower mark down to −6.9 eV, and can pull its centre too, which comes out at −3.70 eV, so neither is given as a value.", "The highest energy at which K 3p holds most of the states is −11.74 eV, and the next band begins 6.65 eV above that."]}, "run_times": {"this_property": ["Our DFT code, r²SCAN+rVV10 single point with density of states (20 atoms, 45 k-points, 308-point k-mesh for the density of states): 1.9 min on 16 vCPUs (Intel Xeon)."]}}